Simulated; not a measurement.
{"formula": "CuInSeS", "space_group": "Cc", "property": "point defect", "of": {"defect": "Se on S's site"}, "method": {"name": "r²SCAN supercell at one k-point, searched from several starting structures in PBEsol, corrected for its size, and set against HSE06's band edges", "program": "VASP 6.6.1, with our DFT code for the band edges and the permittivity, and pydefect 0.10.1 for the correction"}, "notes": ["Charges from +2 to −2 were calculated, in a supercell of 48 atoms whose images lie 10.6 Å apart. There, at one mean-value k-point, away from Γ, VASP relaxed 15 defect structures with PBEsol, and then, with r²SCAN, the best at each charge that the defect held. A relaxation stops, often at its first step in the second functional, once it is predicted to gain under 4 meV more in the first or 8 meV in the second, and that gain is counted. One that runs out of steps may have up to 50 meV left. The size correction (after Kumagai and Oba) uses a static permittivity of 11.5 to 12.0 by axis, from our DFT code's perturbation theory with r²SCAN. That functional gives this crystal a direct gap of only 0.25 eV, so the permittivity is a rough one, from a coarse k-mesh that avoids the points of high symmetry.", "An electron that might trap itself beside it wasn't sought. Only the nearest neighbours are listed, so longer bonds may be left out.", "The remaining notes are on the crystal's structure and ground state.", "r²SCAN puts Cu's and Ag's filled d levels too high, so such a compound's gap is typically 0.6 to 1.1 eV too narrow, and can close."], "values": {"host_band_gap_eV": 1.0, "stable_charges": [0], "transition_levels": [], "formation_energy_with_fermi_level_at_valence_band_top_eV": {"0": 0.01}, "formation_energy_with_fermi_level_in_mid_gap_eV": 0.01, "growth_for_these_energies": {"favours_the_defect": "most", "chemical_potentials_from_elements_at_0_K_eV": {"Se": 0.0, "S": -0.16}, "in_equilibrium_with": ["solid CuInS₂ from the Materials Project", "solid CuInSe₂ from the Materials Project"]}}, "structure": {"cell": {"a": 8.006, "b": 8.007, "c": 6.958, "beta": 125.06}, "sites": [["Cu", "4a", 0, 0.1088, 0], ["In", "4a", 0.0193, 0.3709, 0.4992], ["Se", "4a", 0.3713, 0.1419, 0.2489], ["S", "4a", 0.401, 0.3873, 0.7497]], "relaxed_in": "r²SCAN", "starting_structure": "a calculated one from the Open Quantum Materials Database"}, "ground_state": {"method": "r²SCAN", "program": "our DFT code", "energy_above_hull_meV_per_atom": 2, "magnetic_order": "none"}, "notes_on_the_results": {"notes": ["Aligned by the mean electrostatic potential, HSE06's valence-band top lies 0.63 eV below r²SCAN's, and its conduction-band bottom 0.11 eV above r²SCAN's, whose gap is 0.26 eV with the supercell's settings. Unless it is said below, a deep level stays put while those edges move, so its depth changes by that edge's shift.", "The defect is neutral at every Fermi level, with no level in the gap.", "At a charge of 0, it has 2 Cu at 2.42 Å and 2 In at 2.59 Å, where S had 2 Cu at 2.29 Å and 2 In at 2.51 Å.", "These energies put the crystal 2 meV per atom above its competing phases of other formulas, which is within the functional's error, so it is taken as level with them, which narrows the chemical potentials' range or fixes them."], "on_the_method": {"known_error": "This sort of defect wasn't checked systematically, but donors' levels deeper than 0.1 eV were 0.4 eV from measured ones on average, and anion vacancies' 0.6 eV; formation energies were 0.5 eV off for Schottky and Frenkel pairs, nearly all in halides, and a like calculation of neutral oxygen vacancies was 0.8 eV off."}}, "run_times": {"this_property": ["Our DFT code, r²SCAN single point (8 atoms, 60 k-points): 11 s on 4 vCPUs (AMD EPYC).", "Our DFT code, HSE06 single point with band energies (8 atoms, 75 k-points, bands at 1 k-point): 77 s on 16 vCPUs (AMD EPYC).", "Our DFT code, r²SCAN single point with band energies (8 atoms, 5×5×5 k-mesh, bands at 4 k-points): 16 s on 4 vCPUs (AMD EPYC).", "Our DFT code, r²SCAN DFPT permittivity and Born charges with their ground state (8 atoms, 48 k-points): 2.9 min on 16 vCPUs (AMD EPYC).", "Our DFT code, r²SCAN DFPT Γ-point phonons with their ground state (8 atoms, 48 k-points): 13 min on 16 vCPUs (AMD EPYC).", "pydefect, finite-size charge corrections, 12 runs: 2 to 4 s each on 4 vCPUs, summing to 27 s.", "Its runs, timed or not, include those on the perfect crystal, and any on an element, but not those behind its hull of competing phases."]}}